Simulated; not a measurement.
{"formula": "CuAs7PS7Br", "space_group": "P2_1/c", "property": "Bader charges", "method": {"name": "r²SCAN+rVV10, with Bader's analysis of the density", "program": "our DFT code", "known_error": "In our tests on over 100 crystals, our DFT code's and VASP's mean charges of an element differed by 0.01 e in the median, and by about 0.3 e at most, in perchlorates, where our DFT code's match a calculation with all the electrons."}, "notes": ["Sites are numbered by element in the order of the structure's list, and are given only where an element's atoms differ by 0.05 e or more.", "A Bader charge is not an oxidation state: in a salt it's usually smaller, and in an alloy it also counts how the atoms share the space.", "Our own script averages the atoms' charges, and gives any maximum of the density on a bond between two like atoms of a non-metal or metalloid to those atoms.", "The remaining notes are on the crystal's structure and ground state.", "r²SCAN binds monovalent Cu in halides too weakly against divalent Cu and the metal, by 0.3 to 0.5 eV for each Cu atom in our tests against measurement. So it makes the real CuCl, CuBr and CuI unstable, and halides with less Cu too stable.", "r²SCAN+rVV10 puts Cu's and Ag's filled d levels too high, so such a compound's gap is typically 0.6 to 1.1 eV too narrow, and can close."], "structure": {"cell": {"a": 9.656, "b": 13.353, "c": 13.759, "beta": 96.57}, "sites": [["Cu", "4e", 0.1135, 0.169, 0.2149], ["As", "4e", 0.0323, 0.1371, 0.9468], ["As", "4e", 0.089, 0.1102, 0.4934], ["As", "4e", 0.1233, 0.6701, 0.9241], ["As", "4e", 0.1444, 0.7434, 0.6639], ["As", "4e", 0.3444, 0.551, 0.2985], ["As", "4e", 0.4318, 0.056, 0.6713], ["As", "4e", 0.4797, 0.103, 0.8482], ["P", "4e", 0.3102, 0.0894, 0.2125], ["S", "4e", 0.016, 0.6144, 0.1639], ["S", "4e", 0.0639, 0.6651, 0.4108], ["S", "4e", 0.2055, 0.247, 0.9837], ["S", "4e", 0.2797, 0.6972, 0.0547], ["S", "4e", 0.3088, 0.5319, 0.6149], ["S", "4e", 0.3702, 0.0256, 0.3493], ["S", "4e", 0.4878, 0.1678, 0.1816], ["Br", "4e", 0.1484, 0.1478, 0.738]], "relaxed_in": "r²SCAN+rVV10", "starting_structure": "a measured one from the Crystallography Open Database"}, "values": {"mean_charges_e": {"Cu": 0.49, "As": 0.48, "P": 0.96, "S": -0.61, "Br": -0.58}, "charges_of_unlike_sites_e": {"As1": 0.6, "As2": 0.56, "As3": 0.61, "As4": 0.6, "As5": 0.34, "As6": 0.33, "As7": 0.34, "S1": -0.61, "S2": -0.61, "S3": -0.54, "S4": -0.59, "S5": -0.64, "S6": -0.65, "S7": -0.61}, "mean_basin_volumes_Å3": {"Cu": 14.3, "As": 25.1, "P": 14.8, "S": 28.7, "Br": 32.0}}, "ground_state": {"method": "r²SCAN+rVV10", "program": "our DFT code", "energy_above_hull_meV_per_atom": 2, "magnetic_order": "none"}, "run_times": {"this_property": ["Our DFT code, r²SCAN+rVV10 single point with Bader charges (68 atoms, 24 k-points): 2.1 min on 16 vCPUs (Intel Xeon)."]}}